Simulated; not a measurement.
{"formula": "CsAgAu2Se2", "space_group": "C2/m", "property": "refractive index and optical absorption", "method": {"name": "r²SCAN+rVV10 by independent particles, moved to HSE06's gap, without excitons, local fields, phonons or spin–orbit coupling", "program": "dft", "known_error": "In our tests on 54 crystals with direct gaps over 1.2 eV, it missed the refractive index measured below the gap by 3% on average, while Abbe numbers were about a quarter too high, and absorption near the edge was often only half the measured."}, "notes": ["If p, d or f levels of Au form a band edge, spin–orbit coupling mixes them, which can shrink the spread between polarisations.", "The onsets share the error of HSE06's gap. In our tests on 80 compounds of Cu or Ag, HSE06 missed the measured gap by 0.35 eV on average, and was usually too narrow.", "Coordinates of k are in the reciprocal axes of the conventional cell.", "The remaining notes are on the crystal's structure and ground state.", "r²SCAN+rVV10 puts Cu's and Ag's filled d levels too high, so such a compound's gap is typically 0.6 to 1.1 eV too narrow, and can close.", "With spin–orbit coupling a gap in r²SCAN+rVV10 is usually too narrow, so it needn't be nearer the real one than the gap without."], "caution": "Some of these results are doubtful; see the notes after them.", "values": {"refractive_index_at_long_wavelengths": 2.47, "electronic_permittivity": 6.08, "refractive_index_at_589_nm": 2.69, "refractive_index_at_589_nm_by_polarisation": {"at 29° from c": 2.55, "at 32° from a": 2.7, "along b": 2.82}, "birefringence_at_long_wavelengths": 0.185, "birefringence_at_589_nm": 0.271, "abbe_number": null, "onset_of_direct_absorption_at_1_per_μm_eV": 2.55, "onset_above_band_gap_eV": 0.39, "onset_of_direct_absorption_at_10_per_μm_eV": 3.13, "direct_absorption_at_589_nm_per_μm": 0, "efficiency_of_an_ideal_solar_cell_0.5_μm_thick_by_direct_absorption_percent": 9.6}, "structure": {"cell": {"a": 10.28, "b": 6.399, "c": 5.425, "beta": 93.93}, "sites": [["Cs", "2a", 0, 0, 0], ["Ag", "2d", 0, 0.5, 0.5], ["Au", "4f", 0.25, 0.25, 0.5], ["Se", "4i", 0.3309, 0, 0.8157]], "relaxed_in": "r²SCAN+rVV10", "starting_structure": "a guess, made by putting other elements into another crystal's structure, and relaxing or resizing it with learned potentials"}, "ground_state": {"method": "r²SCAN+rVV10", "program": "dft", "energy_above_hull_meV_per_atom": 10, "magnetic_order": "none"}, "notes_on_the_results": {"notes": ["Every transition is moved up by 0.54 eV, which makes the least direct gap 2.43 eV, as in HSE06. The band gap in HSE06 is 2.16 eV, and without phonons nothing is absorbed between the two.", "The transition across r²SCAN+rVV10's least direct gap, at the zone-boundary point k = (0, 0, 0.5), is allowed: its Kane energy 2|p|²/m is 1.64 eV, as a mean over polarisations.", "Some polarisation reaches 1 per μm at 2.45 eV, and at 2.91 eV all of them do, a spread of 0.47 eV. The first polarisation lies along b and the last at 19° from c, 90° apart.", "Up to 9 eV, the mean ε₂, smoothed by 0.1 eV, has peaks of 8.4 at 3.7 eV and 8.6 at 5.1 eV.", "The mean index rises by 0.2512 from 656 to 486 nm, for an Abbe number of 6.7, which doesn't count, since the crystal absorbs at or near those wavelengths.", "Sunlight (AM1.5G) offers 11.3 mA/cm² above the band gap of 2.16 eV, of which a film 500 nm thick on a mirror, with no reflection at its front, absorbs 5.7 by direct transitions. With only the radiative loss of a perfect absorber with that gap, a film's efficiency would be 9.6%.", "Spin–orbit coupling, which is left out, narrows the least direct gap by 0.12 eV, and may move the onsets by as much."]}, "run_times": {"this_property": ["HSE06 single point with band energies (6 atoms, 50 k-points, bands at 4 k-points): 17 s on 16 vCPUs (Intel Xeon).", "r²SCAN+rVV10 single point with independent-particle optics (6 atoms, 105 k-points, 81 bands, k·p interpolation between the k-points): 56 s on 4 vCPUs (Intel Xeon).", "r²SCAN+rVV10 single point with independent-particle optics (6 atoms, 105 k-points, 1 k-point for the optics, 12 empty bands): 32 s on 4 vCPUs (Intel Xeon).", "Together these used 10 vCPU-minutes."]}}